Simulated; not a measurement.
{"formula": "Tl2Fe2USe4", "space_group": "C2/m", "property": "magnetic ground state among collinear orders", "method": {"name": "r²SCAN", "program": "dft", "known_error": "On compounds of Ce, Yb and the actinides in our tests, it told rightly whether a magnet has a net moment or is an antiferromagnet in 29 of 41, and gave moments to 30 of 43 that have no magnetic order. Its competing phases and elements may have used any of our builds. Put on one zero, their energies agreed within 0.13 meV per atom in nine of ten, but about one magnetic run in fifty ended in another state."}, "notes": ["The moments are spins alone, and a site's is that within a sphere whose radius is about 0.4 of its atom's shortest bond.", "A label such as Se1 counts that element's sites, in the structure's order.", "The values with spin–orbit coupling rest on a further run, with no atom moved and the spins started along c. All the others leave it out. A small change in an actinide's spin doesn't show that the coupling matters little.", "A partly filled 5f shell has several states in r²SCAN, and a calculation can end in one that is up to 0.1 eV per atom above the lowest, with another gap and another ranking of the magnetic orders. In our tests, r²SCAN's volumes for metals with moments on uranium ran from 4% too small to 7% too large.", "The moments on uranium are the spins alone, without the orbital moment, which opposes the spin and is usually as large or larger. The real moments on uranium, and their order, may be quite different, and in many such metals they vanish.", "The fillings of the 5f orbitals in these states weren't compared, so some of the difference between them may not be a coupling of the spins.", "r²SCAN can give a metal moments that are too large, or that the real one lacks, and can choose the wrong order.", "r²SCAN puts the magnetic metals Cr, Fe and Co too low in energy beside many of their compounds, so this crystal's energy above the hull may be too high."], "caution": "Some of these results are doubtful; see the notes after them.", "values": {"magnetic_order": "ferrimagnetic", "kind_of_order_is_decided_in_this_method": false, "net_moment_μB_per_formula_unit": 4.0, "magnetisation_T": 0.2, "site_moments_μB": {"Fe": 3.1, "U": -2.33, "Se1": 0.08, "Se2": 0.07}, "spin_polarisation_at_fermi_level_percent": -100, "whole_band_gap_of_the_insulating_spin_eV": 1.41, "with_spin_orbit": {"sizes_of_spin_moments_μB": {"Fe": 3.09, "U": 2.17}, "net_spin_moment_μB_per_formula_unit": 4.12}, "without_it_on_the_same_k_points": {"sizes_of_spin_moments_μB": {"Fe": 3.1, "U": 2.33}, "net_spin_moment_μB_per_formula_unit": 4.0}, "list_of_orders": [{"order": "the ground state's order (spins opposed in none of the Fe–Fe pairs at 2.54 Å, all of the Fe–U pairs at 3.65 Å and all at 7.81 Å)", "energy_meV_per_magnetic_atom": -89}, {"order": "spins opposed in none of the Fe–Fe pairs at 2.54 Å, all of the Fe–U pairs at 3.65 Å and none at 7.81 Å", "energy_meV_per_magnetic_atom": -86}, {"order": "spins opposed in none of the Fe–Fe pairs at 2.54 Å, half of the Fe–U pairs at 3.65 Å and half at 7.81 Å", "energy_meV_per_magnetic_atom": -44}, {"order": "parallel spins", "energy_meV_per_magnetic_atom": 0}, {"order": "spins opposed in all of the Fe–Fe pairs at 2.54 Å, all of the Fe–U pairs at 3.65 Å and all at 7.81 Å", "energy_meV_per_magnetic_atom": 130}]}, "structure": {"cell": {"a": 14.925, "b": 3.953, "c": 8.247, "beta": 108.9}, "sites": [["Tl", "4i", 0.1365, 0, 0.5697], ["Fe", "4i", 0.3077, 0, 0.0192], ["U", "2a", 0, 0, 0], ["Se", "4i", 0.2008, 0, 0.1889], ["Se", "4i", 0.4692, 0, 0.2304]], "relaxed_in": "r²SCAN", "starting_structure": "a calculated one from the Alexandria database"}, "ground_state": {"method": "r²SCAN", "program": "dft", "energy_above_hull_meV_per_atom": 66}, "notes_on_the_results": {"notes": ["By their coarse meshes of k-points, the list's energies can be several meV off.", "The polarisation is averaged over about 0.1 eV, and is negative since it favours the minority spin.", "The magnetic order is undecided, since the lowest states are too close to rank with confidence. One of them has opposed spins and no net moment, and the values are for another. Spins are parallel out to 2.57 Å, and opposed in all of the Fe–U pairs at 3.53 Å and in none of the Fe–Fe pairs at 3.95 Å.", "This is the lowest state found from 14 collinear starts. The list's distances and energies, per Fe or U atom, are from rougher runs with fewer k-points, on the structure relaxed from parallel spins. With the two compared states relaxed and with the full k-points, this state lies 95 meV per Fe or U atom below parallel spins. The list leaves out further states, from −7.6 up.", "It is a half-metal, with its gap in the majority spin. DFT can miss strong correlation in the 5f bands of uranium, so the real states at the Fermi level may be quite different."]}}